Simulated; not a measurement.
{"formula": "MgZrPtAg", "space_group": "F-43m", "property": "optical response and colour of a metal", "method": {"name": "r²SCAN", "program": "dft", "known_error": "In our tests on 21 metals, its reflectance near 633 nm missed the measured one by 4 percentage points in the median, but by 19 to 28 in copper, TiN and AuAl₂, and in an earlier test by 38 in VN."}, "notes": ["The spectrum is that of independent particles, without local fields or spin–orbit coupling. The free electrons' damping isn't calculated, but taken as 0.1 eV. The transitions between bands are smeared by 0.1 eV, and their lifetimes, which would smooth peaks and dips, are left out.", "A reflectance is a flat surface's at normal incidence, and the colour is that of its mirror reflection in daylight. They and ε are means over polarisations. The film is free-standing and has that mean ε, and the sunlight is AM1.5G. The sphere is far smaller than the wavelength, and a value for a range is a mean over photon energy. The dip is the lowest clear local minimum from 390 to 750 nm, and its place is only rough.", "r²SCAN puts the filled d bands of Ag too high, so any transitions from them begin too low, in a true metal by some tenths of an eV.", "The lowest plasmon is taken as the first energy at which ε₁ rises through zero with an ε₂ under 2, or under 5 if that zero is sharp. The strongest peak of energy loss can lie far higher. Over 8 eV ε₁ often grazes zero, so the plasmon can be many eV wide, and another zero could have counted. Its energy hasn't been tested against measurement."], "values": {"unscreened_plasma_energy_of_free_electrons_eV": 4.56, "lowest_plasmon_eV": 12.63, "interband_onset_eV": null, "reflectance_percent": {"450 nm": 43, "550 nm": 47, "633 nm": 51, "650 nm": 51}, "permittivity_at_633_nm": {"ε1": -1.2, "ε2": 15}, "dip_in_reflectance": {"wavelength_nm": 430, "reflectance_percent": 39}, "interband_ε2": {"0.5 eV": 60, "0.75 eV": 34, "1 eV": 31, "1.25 eV": 19, "1.5 eV": 14, "2 eV": 14, "3 eV": 11, "5 eV": 9.5}, "plasmonic_quality_−ε1/ε2_at_633_nm": 0.08, "colour_CIELAB": {"L*": 75, "a*": -1, "b*": 5, "C*": 5}, "sunlight_absorbed_by_an_opaque_piece_percent": 43, "daylight_through_a_10_nm_film_percent": 31, "absorption_of_a_small_sphere_in_water_um2_per_um3": {"400 to 700 nm": 19, "700 to 1350 nm": 7.8}, "mean_interband_ε2_from_800_to_2500_nm": 29}, "structure": {"cell": {"a": 6.601}, "sites": [["Mg", "4a", 0, 0, 0], ["Zr", "4b", 0.5, 0.5, 0.5], ["Pt", "4c", 0.25, 0.25, 0.25], ["Ag", "4d", 0.75, 0.75, 0.75]], "relaxed_in": "r²SCAN", "starting_structure": "a calculated one from the Open Quantum Materials Database"}, "ground_state": {"method": "r²SCAN", "program": "dft", "energy_above_hull_meV_per_atom": 102, "magnetic_order": "none"}, "notes_on_the_results": {"notes": ["The mean ε₁ first rises through zero at 1.70 eV, but with an ε₂ of 13 that is too damped to count as a plasmon. The lowest zero that is sharp, or has little loss, is the plasmon at 12.63 eV.", "Up to 8 eV, the mean ε₂ of the transitions between bands has a local peak of 12 at 5.6 eV. It is already over 1 at 0.3 eV, the lowest energy that is looked at, so no onset is given. A clear window, in which it stays under 1 just above the plasmon, is looked for only where the plasmon lies under 5 eV.", "Between 0.5 and 5 eV, a small sphere of it in water absorbs with its most prominent peak at 4.28 eV, where its cross-section for each volume is 42 μm² per μm³ and ε is 1.6 + 7.5i. The sphere's plasmon needs ε₁ near −3.5 and a small ε₂."]}, "run_times": {"this_property": ["r²SCAN single point with independent-particle optics (4 atoms, 9×9×9 k-mesh, 63 bands, k·p interpolation between the k-points): 33 s on 4 vCPUs (Intel Xeon)."]}}